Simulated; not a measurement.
{"formula": "Ag2BiPuSe4", "space_group": "P2/m", "property": "relaxed structure and formation energy", "method": {"name": "r²SCAN", "program": "dft", "known_error": "On compounds of Pa to Cm in our tests, with or without rVV10, it missed over 50 measured formation enthalpies by 0.07 to 0.08 eV per atom and 147 volumes by 2.2% on average."}, "notes": ["A learned potential took the relaxation's first steps, and DFT finished it. No distortion of lower symmetry was looked for, except any that an order of spins or orbitals brings, so the crystal may be unstable against one.", "The values with spin–orbit coupling rest on a further run, with no atom moved and the spins started along c. All the others leave it out. With Pa to Cm we haven't tested the coupling's effect on the formation energy against measurement, and it can differ much between functionals and between programs.", "The hull is built from a list of measured and predicted phases of these elements, in the same method. Most of those were relaxed by a learned potential and then loosely by DFT, which in a few left the potential's cell as it was.", "In our tests the cohesive energies of 22 transition metals missed by 0.4 eV per atom on average, and a compound carries its elements' errors in proportion.", "In our tests the cohesive energies of Th to Cm missed by up to 1 eV per atom.", "Without spin–orbit coupling, which lowers free atoms of Tl, Pb, Bi and Po, the cohesive energy is too high.", "The density takes Pu's mass number as 244.", "A label such as Ag1 counts that element's sites, in the structure's order.", "Our list of phases has no other structure of this formula, so none was compared.", "A partly filled 5f shell has several states in r²SCAN, and a calculation can end in one that is up to 0.1 eV per atom above the lowest, with another gap and another ranking of the magnetic orders.", "The moments on plutonium are the spins alone, without the orbital moment, which opposes the spin and is usually as large or larger. The real moments on plutonium, and their order, may be quite different, or they may vanish. With five 5f electrons plutonium's real moment is about 1 μB at most, and with six it is zero, so a larger spin here doesn't mean a larger real moment.", "Plutonium has no stable isotope, so this crystal is radioactive.", "Its band edges weren't searched for again with spin–orbit coupling, so its gap with that may be too wide. Its two gaps alone don't show whether spin–orbit coupling has inverted the bands.", "With spin–orbit coupling a gap in r²SCAN is usually too narrow, unless the bands are inverted, so it needn't be nearer the real one than the gap without.", "r²SCAN can choose the wrong magnetic order, or give one to a crystal that really has none."], "values": {"formation_energy_eV_per_atom": -0.773, "energy_above_hull_meV_per_atom": 24, "cohesive_energy_eV_per_atom": 3.44, "band_gap_eV": 0.33, "gap_is_direct": false, "least_direct_gap_eV": 0.34, "density_g_per_cm3": 8.2, "volume_Å3_per_atom": 24.93, "magnetic_order": "antiferromagnetic", "kind_of_order_is_decided_in_this_method": true, "net_moment_μB_per_formula_unit": 0.0, "formation_energy_with_spin_orbit_eV_per_atom": -0.725, "band_gap_with_spin_orbit_eV": 0.08, "dimensions_of_bonding": 3, "is_polar": false, "nearest_neighbours_Å": {"Ag–Se": 2.87, "Pu–Se": 2.94, "Bi–Se": 2.95}, "neighbours": {"Ag1": "6 Se (4 at 2.89 and 2 at 2.94 Å) [AgSe₆ octahedron, angles 86 to 94°]", "Ag2": "6 Se (4 at 2.87 and 2 at 2.94 Å) [AgSe₆ octahedron, angles 85 to 95°]", "Bi": "6 Se (2 at 2.95 and 4 at 2.96 Å) [BiSe₆ octahedron]", "Pu": "6 Se (4 at 2.94 and 2 at 2.95 Å) [PuSe₆ octahedron]", "Se1": "3 Ag (2 at 2.87 and 1 at 2.94 Å), 1 Pu at 2.95 Å and 2 Bi at 2.96 Å", "Se2": "3 Ag (2 at 2.89 and 1 at 2.94 Å), 2 Pu at 2.94 Å and 1 Bi at 2.95 Å"}, "shortest_distances_of_other_pairs_Å": {"Ag–Bi": 4.0, "Ag–Pu": 4.0}, "lowest_mixture_of_other_formulas": [{"formula": "AgBiSe2", "space_group": "R-3m", "share_of_atoms": 0.5, "formation_energy_eV_per_atom": -0.322, "structure_is_from": "the Materials Project"}, {"formula": "Pu2Se3", "space_group": "Pnma", "share_of_atoms": 0.312, "formation_energy_eV_per_atom": -1.955, "structure_is_from": "the Materials Project"}, {"formula": "Ag2Se", "space_group": "P2_12_12_1", "share_of_atoms": 0.188, "formation_energy_eV_per_atom": -0.132, "structure_is_from": "the Materials Project"}], "energy_above_that_mixture_meV_per_atom": 24}, "structure": {"cell": {"a": 6.918, "b": 4.243, "c": 7.311, "beta": 111.65}, "sites": [["Ag", "1a", 0, 0, 0], ["Ag", "1f", 0, 0.5, 0.5], ["Bi", "1e", 0.5, 0.5, 0], ["Pu", "1g", 0.5, 0, 0.5], ["Se", "2m", 0.2413, 0, 0.7428], ["Se", "2n", 0.2456, 0.5, 0.2468]], "relaxed_in": "r²SCAN", "before_relaxation": {"source": "a calculated one from the Alexandria database", "space_group": "P2/m", "cell": {"a": 6.906, "b": 4.25, "c": 7.321, "beta": 111.69}, "sites": [["Ag", "1a", 0, 0, 0], ["Ag", "1f", 0, 0.5, 0.5], ["Bi", "1e", 0.5, 0.5, 0], ["Pu", "1g", 0.5, 0, 0.5], ["Se", "2m", 0.2389, 0, 0.7419], ["Se", "2n", 0.248, 0.5, 0.2509]]}}, "notes_on_the_results": {"notes": ["Through its 6 Se, Ag1 shares edges with 6 Ag, 4 Bi and 2 Pu, and corners with 6 Pu. Through its 6 Se, Ag2 shares edges with 6 Ag, 2 Bi and 4 Pu, and corners with 6 Bi. Through its 6 Se, Bi shares edges with 6 Ag, 2 Bi and 4 Pu, and corners with 6 Ag. Through its 6 Se, Pu shares edges with 6 Ag, 4 Bi and 2 Pu, and corners with 6 Ag.", "The formation energy is relative to fcc Ag, rhombohedral Bi, distorted δ-Pu (not its usual form, antiferromagnetic in r²SCAN, unlike the real metal) and trigonal Se.", "Its gap is called direct or indirect in the zone of the magnetic cell, which is twice as large as the crystal's primitive cell and folds its bands. r²SCAN puts the filled 5f levels of plutonium too high and the empty ones too low, so the real gap may be much wider than r²SCAN's."]}, "run_times": {"relaxation_and_ground_state": ["The learned potential PET-OMat, first guess at the structure, which DFT may not use (8 atoms): 7 s on 4 vCPUs (AMD EPYC).", "r²SCAN single point, 15 runs (spin-polarised): from 69 s (8 atoms, 60 k-points, light settings) to 1.9 min (16 atoms, 40 k-points, light settings) on 4 vCPUs (Intel Xeon), summing to 22 min.", "r²SCAN single point, 4 runs (spin-polarised): from 32 s (8 atoms, 240 k-points) to 96 s (16 atoms, 120 k-points) on 16 vCPUs (Intel Xeon), summing to 3.9 min.", "r²SCAN relaxation (8 atoms, 96 k-points, spin-polarised, 7 steps): 1.7 min on 16 vCPUs (Intel Xeon).", "r²SCAN single point with band energies, 3 runs (16 atoms, spin-polarised): from 38 s (32 k-points, bands at 10 k-points) to 1.8 min (120 k-points, bands at 104 k-points) on 16 vCPUs (Intel Xeon), summing to 3.6 min.", "r²SCAN+SOC single point with band energies (16 atoms, 32 k-points, bands at 10 k-points): 7.7 min on 16 vCPUs (Intel Xeon).", "Together these used 6.0 vCPU-hours."]}}